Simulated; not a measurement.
{"formula": "IrAs3", "space_group": "Im-3", "property": "the elastic constants, and the bulk, shear and Young's moduli", "method": {"name": "small strains, starting from the crystal as relaxed in LAK", "program": "VASP 6.6.1", "run_in": "LAK", "as_run": ["VASP strained the relaxed crystal, in LAK."], "in_general": "The cell is strained slightly along each independent direction, its atoms are relaxed, and the elastic constants are read from the stresses, in the ground state's own method and magnetic order. The moduli are Hill's means for a dense polycrystal at 0 K. They say how a perfect crystal gives at first, and nothing of when it yields or breaks. Our DFT code, VASP or ABINIT gives the forces and stresses, and our own scripts fit the constants to them. Outside our DFT code they also relax the atoms, and they correct VASP's stress for its cutoff."}, "notes": ["VASP strained the relaxed crystal, in LAK."], "structure": {"cell": {"a": 8.606}, "sites": [["Ir", "8c", 0.25, 0.25, 0.25], ["As", "24g", 0, 0.1448, 0.3483]], "relaxed_in": "LAK", "starting_structure": "a measured one from the Crystallography Open Database"}, "values": {"bulk_modulus_in_GPa": 127, "shear_modulus_in_GPa": 92, "Young's_modulus_in_GPa": 223}, "notes_on_the_results": {"notes": ["Elastic constants in GPa (atoms relaxed under strains of about 1%): C₁₁ = 257, C₁₂ = 61.3, C₄₄ = 88.4.", "A polycrystal, by Hill's mean: bulk modulus 127 GPa, shear modulus 92.2 GPa, Young's modulus 223 GPa, Poisson's ratio 0.21."]}, "run_times": {"this_calculation": ["The learned potential PET-OMat, finite-difference Hessian to precondition DFT's relaxation, 2 runs (16 atoms): 9 s each on 4 vCPUs (AMD EPYC).", "VASP, LAK relaxation in a fixed cell for the elastic constants, 2 runs (16 atoms, 8×8×8 k-mesh): 24 min (3 steps) and 48 min (4 steps) on 32 vCPUs (AMD EPYC).", "Together these used 38 vCPU-hours."]}}